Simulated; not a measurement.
{"formula": "Sc6Au5", "space_group": "Immm", "property": "orbital make-up of the electronic states", "method": {"name": "r²SCAN, with Löwdin's projections of the states", "program": "our DFT code", "known_error": "In our tests on 61 crystals, our DFT code and VASP agreed within 0.05 eV on a centre and 1 point on a share nine times in ten, but another choice of orbitals often changes a share by 10 to 60% of itself, and typically moves a centre by 0.1 eV, or by 0.3 for an early metal's d and 0.7 for a metal's p."}, "notes": ["Our DFT code projects the states on free atoms' orbitals, made orthogonal by Löwdin's method, and our own script averages over energy, so counts and shares are approximate.", "A shell's centre is the mean energy of the middle 80% of its filled states, over all its element's atoms, and its marks are the means around their 10% and 90% points. Its count includes its share of the bonds, so a formally empty shell has one too.", "Energies are from the Fermi level, and states are counted down to −12 eV, or −17 for Sc 3d. A shell may have gaps between its marks, so its centre is a mean and needn't be a level. Weight in a distant band can pull a mark far out, and the centre too.", "Densities of states are of both spins, and are converged to about 5%, except beside narrow peaks and in dips. Those at the Fermi level are averaged over about 0.1 eV, so beside a steep edge they take in its tail.", "The rest of the states lies in shells that aren't named, such as most elements' outer s, or in no orbital, as between the atoms. Most metals' empty p shells aren't projected on, so their neighbours' counts and shares take in part of that weight.", "The d shell of Sc is wide enough to take in part of the neighbours' states, so its weight in the filled states and at the Fermi level can be too high.", "These states are calculated without spin–orbit coupling, which would split Au 5d."], "structure": {"cell": {"a": 4.71, "b": 6.777, "c": 14.178}, "sites": [["Sc", "4g", 0, 0.2536, 0], ["Sc", "8l", 0, 0.2487, 0.3382], ["Au", "2b", 0, 0.5, 0.5], ["Au", "4i", 0, 0, 0.1761], ["Au", "4j", 0.5, 0, 0.3354]], "relaxed_in": "r²SCAN", "starting_structure": "a calculated one from the Alexandria database"}, "values": {"filled_shells": {"Sc 3d": {"electrons_per_atom": 1.8, "centre_eV": -2.23, "lower_mark_eV": -5.8, "upper_mark_eV": -0.3}, "Au 5d": {"electrons_per_atom": 9.6, "centre_eV": -5.35, "lower_mark_eV": -6.1, "upper_mark_eV": -4.3}}, "states_at_the_fermi_level_per_eV_per_atom": 0.74, "mean_states_per_eV_per_atom_in_ranges_from_the_fermi_level": {"−1.5 to 0 eV": 0.6, "−0.3 to 0 eV": 0.58, "0 to 0.3 eV": 0.84, "0 to 1.5 eV": 1.25}, "shares_at_the_fermi_level_percent": {"Sc 3d": 65, "Au 5d": 6, "the rest": 29}, "states_at_the_fermi_level_per_eV_per_atom_of_its_element": {"Sc 3d": 0.88, "Au 5d": 0.1}}, "ground_state": {"method": "r²SCAN", "program": "our DFT code", "energy_above_hull_meV_per_atom": 71, "magnetic_order": "none"}, "notes_on_the_results": {"notes": ["Within 1.5 eV of the Fermi level the density of states, per eV and atom and averaged over about 0.1 eV, is highest (1.79) at +0.70 eV. It stays above half of that from +0.23 to +0.93 eV. Within 1.5 eV of the Fermi level it is lowest (0.33) at the lower end of that range."]}, "run_times": {"this_property": ["Our DFT code, r²SCAN single point with density of states (11 atoms, 8×8×8 k-mesh, 15×15×15 k-mesh for the density of states): 50 s on 16 vCPUs (AMD EPYC)."]}}